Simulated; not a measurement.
{"formula": "ZrSe5", "space_group": "Cmcm", "property": "Seebeck coefficient against doping and temperature", "of": {"carriers": "electrons"}, "method": {"name": "Boltzmann equation at a constant relaxation time, on HSE06's bands with spin–orbit coupling, as our own script fitted them to its levels and r²SCAN's", "program": "The DFT code and BoltzTraP2 26.3.1", "known_error": "In our tests on five undoped semimetals at 300 K, it had the wrong sign in two, and missed the measured coefficients by 8 to 79 μV/K, while it gave another, Fe₂VAl, a false gap of about 1 eV. In later tests with the DFT code on ScAs and WSi₂, whose bands overlap by over 1 eV, it had the right signs, and missed their small coefficients by up to 7 μV/K. In our tests on 16 doped crystals with gaps under 1 eV in r²SCAN, it missed 66 measured coefficients by 20 μV/K in the median, and nine in ten by under 70. Our checks add no k-points between the lines that a note describes, so a value can occasionally be off by several times what they show, above all where many bands cross near an edge, as in a supercell."}, "notes": ["Each mass is that of one parabolic band with as many electrons and the same conductivity or Seebeck coefficient. Those are of the electrons alone, and count the undoped crystal's own among them.", "While one sign of carrier conducts, the coefficient depends on how the relaxation time changes with energy, and not on its length. The second set of values has scattering in proportion to the density of states, which in doped crystals missed measurements by more, nearly always falling short, and sometimes had the wrong sign.", "Doping only moves the Fermi level in the static crystal's bands, which is crude at 10²¹ per cm³. Phonon drag and polarons are left out, and whether the crystal can be so doped or so heated isn't calculated."], "caution": "Some of these results are doubtful; see the notes after them.", "structure": {"cell": {"a": 3.705, "b": 13.807, "c": 12.355}, "sites": [["Zr", "4c", 0, 0.1762, 0.25], ["Se", "4c", 0, 0.8222, 0.25], ["Se", "8f", 0, 0.2825, 0.0601], ["Se", "8f", 0, 0.441, 0.6541]], "relaxed_in": "r²SCAN+rVV10", "starting_structure": "a calculated one, made by putting other elements into a structure from the Materials Project or the Crystallography Open Database and relaxing it with the learned potential PET-OMat"}, "values": {"net_doping_per_cm3": [1e+18, 1e+19, 1e+20, 1e+21], "seebeck_coefficient_microvolt_per_K": {"300 K": [-344, -204, -61, -12], "600 K": [-42, -194, -130, -29], "900 K": [-27, -86, -169, -49]}, "seebeck_coefficient_with_scattering_by_density_of_states_microvolt_per_K": {"300 K": [-296, null, -21, 16], "600 K": [8, -128, -68, 0], "900 K": [32, -11, -96, -12]}, "seebeck_coefficient_by_axis_microvolt_per_K": {"a": {"300 K": [-356, -206, -62, -9], "600 K": [-84, -212, -132, -26], "900 K": [-63, -118, -174, -45]}, "b": {"300 K": [null, null, null, null], "600 K": [null, null, null, null], "900 K": [null, null, null, null]}, "c": {"300 K": [null, null, -60, -17], "600 K": [37, -150, -125, -37], "900 K": [40, -20, -159, -60]}}, "conductivity_over_relaxation_time_1e18_per_ohm_m_s": {"300 K": [0.42, 3.6, 24, 140], "600 K": [2.5, 3.6, 22, 140], "900 K": [6.9, 7.2, 21, 140]}, "conductivity_over_relaxation_time_by_axis_1e18_per_ohm_m_s": {"a": {"300 K": [0.89, 7.7, 51, 320], "600 K": [4.8, 7.6, 47, 310], "900 K": [13, 14, 45, 300]}, "b": {"300 K": [null, null, null, null], "600 K": [null, null, null, null], "900 K": [null, null, null, null]}, "c": {"300 K": [null, null, 20, 110], "600 K": [2.6, 3.2, 18, 110], "900 K": [7.2, 7.0, 17, 110]}}, "undoped_seebeck_coefficient_microvolt_per_K": {"300 K": -17, "600 K": -12, "900 K": -20}, "undoped_seebeck_coefficient_with_scattering_by_density_of_states_microvolt_per_K": {"300 K": null, "600 K": 32, "900 K": 37}, "undoped_seebeck_coefficient_by_axis_microvolt_per_K": {"a": {"300 K": -77, "600 K": -55, "900 K": -56}, "b": {"300 K": null, "600 K": null, "900 K": null}, "c": {"300 K": null, "600 K": 65, "900 K": 46}}, "undoped_conductivity_over_relaxation_time_1e18_per_ohm_m_s": {"300 K": 0.18, "600 K": 2.5, "900 K": 6.9}, "undoped_conductivity_over_relaxation_time_by_axis_1e18_per_ohm_m_s": {"a": {"300 K": 0.34, "600 K": 4.7, "900 K": 13}, "b": {"300 K": null, "600 K": null, "900 K": null}, "c": {"300 K": null, "600 K": 2.6, "900 K": 7.2}}, "undoped_carriers_of_each_sign_per_cm3": {"300 K": 2.4e+17, "600 K": 4.4e+18, "900 K": 1.5e+19}, "fermi_level_above_the_conduction_band_bottom_eV": {"300 K": [-0.06, 0.01, 0.13, 0.48], "600 K": [-0.09, -0.05, 0.1, 0.47], "900 K": [-0.11, -0.08, 0.07, 0.46]}, "conductivity_mass_in_electron_masses": {"300 K": [0.074, 0.079, 0.12, 0.2], "600 K": [0.1, 0.1, 0.13, 0.2], "900 K": [0.13, 0.13, 0.14, 0.21]}, "seebeck_mass_in_electron_masses": {"300 K": [0.47, 0.46, 0.45, 0.39], "600 K": [0.49, 0.49, 0.55, 0.49], "900 K": [0.55, 0.55, 0.6, 0.55]}, "highest_power_factor_over_relaxation_time_1e10_W_per_m_K2_s": {"300 K": 17, "600 K": 44, "900 K": 73}, "doping_at_that_power_factor_per_cm3": {"300 K": 4e+20, "600 K": 3e+20, "900 K": 3e+20}, "seebeck_coefficient_at_that_power_factor_microvolt_per_K": {"300 K": -49, "600 K": -87, "900 K": -121}, "with_a_coefficient_of_at_least_100_microvolt_per_K": {"highest_power_factor_over_relaxation_time_1e10_W_per_m_K2_s": {"300 K": 16, "600 K": 41}, "doping_at_that_power_factor_per_cm3": {"300 K": 2e+19, "600 K": 2e+20}, "seebeck_coefficient_at_that_power_factor_microvolt_per_K": {"300 K": -166, "600 K": -101}}, "gap_of_these_bands_eV": 0.19}, "ground_state": {"method": "r²SCAN+rVV10", "program": "dft", "energy_above_hull_meV_per_atom": 37, "magnetic_order": "none"}, "notes_on_the_results": {"notes": ["The bands are r²SCAN's, corrected by a fit to HSE06's own levels at 48 k-points. Near the edges the fit misses a point that is left out of it by about 6 meV, on average.", "The bands have a gap of 0.19 eV, against a gap of 0.15 eV in r²SCAN with spin–orbit coupling. HSE06 was made self-consistent on a thin k-mesh, which can widen a narrow gap by about 0.05 eV.", "The sums count the calculated bands' states within 1.2 eV of the band edges, with BoltzTraP2's limit on the Fermi function's argument (fd._FD_XMAX) set to 60. For the second set, our script finds the mean squared velocity at each energy in bins of 0.005 meV, on up to eight randomly shifted k-meshes.", "BoltzTraP2 interpolated the bands from 1,920 k-points that symmetry leaves distinct, and misses further points near the edges by about 2 meV. The crystal's lattice planes lie up to 12.4 Å apart, so each k-point near a band edge was put on a line of 12 across the zone, at right angles to those planes. As a check, the sums were repeated with lines of half as many, and with a Fourier series that is smoother from one line to the next, and on a coarser mesh of the interpolated bands, each time with other random shifts. That changes the given tables of Seebeck coefficients and conductivities by 5% or less, with a coefficient's size taken as at least 86 μV/K and at most 500. Any that it changes by over 5%, or doesn't give, is null, as is an axis's coefficient wherever its conductivity is. So is any mass or power factor that rests on one, or itself changes by over 10%, or whose best doping isn't settled. The values along an axis are null wherever it conducts under 2% as well as the best, since the fit's errors of a few meV can exceed the bands' own dispersion along it.", "If the real crystal has a gap, even HSE06 may leave it too narrow or closed, since the structure was relaxed without one, which can move the bonds that set it.", "The undoped crystal's own electrons and holes change the coefficient by 10 μV/K or more up to 10¹⁸ per cm³ at 300 K, up to 10¹⁹ at 600 K and up to 10²⁰ at 900 K, and the second set's often at heavier doping and lower temperature too. Those values hang on the gap, and on giving electrons and holes the same relaxation time.", "The undoped values hang on the gap, and the coefficient above all on the assumption that electrons and holes have the same relaxation time. At 600 and 900 K the two sets disagree even in its sign, so the bands alone don't settle it.", "The values without an axis are for grains of all orientations side by side. It can conduct under 5% as well along b as it does at best, so the coefficient there is of little use, and a few carriers of the other sign can set it.", "The highest power factor is sought among the dopings of 10¹⁷ to 10²¹ per cm³ that give the coefficient the carriers' own sign, and leave the Fermi level within 0.5 eV of the gap. At 300 and 600 K its coefficient is under 100 μV/K in size, so the carriers' own conduction of heat would leave a poor thermoelectric.", "The remaining notes are on the crystal's structure and ground state.", "The ground state's bands, in r²SCAN+rVV10, touch or overlap only slightly, and that functional can close a real gap."]}, "run_times": {"this_property": ["r²SCAN single point, 2 runs (12 atoms): 12 s (40 k-points) and 23 s (180 k-points) on 4 vCPUs (AMD EPYC).", "r²SCAN single point with band energies, 4 runs (12 atoms, 80 k-points): from 10 s (bands at 74 k-points) to 29 s (bands at 443 k-points) on 16 vCPUs (AMD EPYC), summing to 67 s.", "r²SCAN single point with band energies, 3 runs (12 atoms, 80 k-points): from 18 s (bands at 29 k-points) to 22 s (bands at 43 k-points) on 4 vCPUs (AMD EPYC), summing to 60 s.", "r²SCAN+SOC single point with band energies, 29 runs (12 atoms, 80 k-points): from 24 s (bands at 6 k-points) to 2.7 min (bands at 80 k-points) on 16 vCPUs, summing to 35 min.", "Gaussian-process model of a hybrid's correction to the bands, 4 runs: 2 to 3 s each on 4 vCPUs, summing to 11 s.", "HSE06+SOC single point with band energies, 4 runs (12 atoms, 12 k-points, light settings): from 88 s (bands at 9 k-points) to 2.4 min (bands at 12 k-points) on 32 vCPUs (AMD EPYC), summing to 7.4 min.", "BoltzTraP2, band interpolation and Boltzmann transport, 4 runs (12 atoms, 8 bands): from 53 s to 1.9 min (both of those: 1,920 irreducible k-points) on 4 vCPUs (AMD EPYC), summing to 5.9 min.", "Together these used 14 vCPU-hours."]}}